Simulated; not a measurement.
{"step": "RhCl(PF3)2* → RhCl(PF3)* + PF3*", "covered_by": "B*, 20 in the cell, or 11.2 a nm²", "face": "Rh(211)", "about": "Part of a network of reactions for the thermal atomic layer deposition of Rh on itself. The slab was cut from the crystal at rev-vdW-DF2's lattice (a = 3.811 Å), and is 8.4 Å thick, with its lowest 50% of atoms held. It has (111) terraces three atoms wide, between (100) steps. In rev-vdW-DF2's tests of this slab with Cl, CO and an adatom, a finer k-mesh than the energies' moved an energy of adsorption by up to 0.02 eV (1.3%), a wider cell (where the site was the same) by 0.006 eV (0.4%), and more held layers by 0.03 eV (1.7%), where the percentages are of those energies' mean size. The clean slab has no moment in rev-vdW-DF2, but r²SCAN+rVV10 has a magnetic state that is 2 meV an atom lower, which isn't used.", "method": "Plane-wave PAW DFT in our DFT code. rev-vdW-DF2 made the structures and vibrations, from starts that learned potentials proposed, and r²SCAN+rVV10, optB88-vdW and RPBE are single points on those structures. optB88-vdW is close kin to rev-vdW-DF2, so their agreement shows little. RPBE has no dispersion, so it binds large fragments too weakly, to the slab and to each other. A star marks what is adsorbed. Energies are electronic, with no zero-point energy unless they say so. PET-MAD ran with D3 dispersion. The slab is Rh120, with its lowest 60 atoms held, in a cell of 1.78 nm² by 27.5 Å, with a dipole correction. Its k-mesh is 2×2 shifted for structures and 2×2 shifted for energies, which are extrapolated from a Gaussian smearing of 0.2 eV. Each energy had a search for lower electronic states. rev-vdW-DF2's also tested for a magnet, and the other methods have spin only where it found one. In a bond or a structure the slab's atoms are marked (s) and the layer's (l), and z is from the slab's highest atom under the layer alone. Atoms count as bonded within 1.22 times the sum of their covalent radii plus 0.1 Å, and hollows of different stacking aren't told apart. Wavenumbers are with the slab held still, so by the reduced mass the stretch of a bond to one of its atoms is too low, by up to about half where that atom is much the lighter. The layer is held still too, so the stretch of a heavy atom's bond to one of its light atoms can be several times too low. The layer serves as the surface. Its atoms stay near their places in the lowest arrangement found in which all touch the slab, and none of the slab's moves by over about 1.8 Å. Each energy is taken against that layer alone. Whatever the equation names is added to the whole layer. Whether such a layer would form, or last at a process's temperature, isn't tested here. Each reactant and product is at its lowest found, in a cell of its own with the whole layer.", "the_layer_alone_in_rev-vdW-DF2": {"copies_by_their_bonds": {"B to 5 Rh": 11, "B to 6 Rh": 6, "B to 7 Rh": 2, "B to 3 Rh": 1}, "contacts_of_bonding_length_between_copies": {"B–B": 2}, "copies_under_a_slab_atom": 9, "it_rebuilds_the_face": "It moves atoms of the slab by up to about 1.6 Å."}, "search": "The learned potential PET-MAD began 18 scans and 40 guesses with the bonds half made, and refined the lowest. Another search began from a low pose of RhCl(PF3)2* that DFT had relaxed, and DFT also tried pulling that apart. DFT tried only the lowest few paths, and a lower one may exist. Moves between sites are taken to be faster than the step.", "known_errors": ["Against 15 barriers of small molecules on Ru, Rh, Ir and NiAl, derived from measurements (three are those of functionals that match molecular beams, one of them RPBE), the mean absolute error was 0.41 eV (46% of the mean size) in rev-vdW-DF2, 0.50 (55%) in r²SCAN+rVV10, 0.35 (39%) in optB88-vdW and 0.16 (18%) in RPBE. On average rev-vdW-DF2 put the 7 from the gas 0.56 eV (77%) too low, the 5 splittings on the surface 0.29 eV (31%) too low and the 3 recombinations 0.28 eV (22%) too high. In rev-vdW-DF2, 29 differences between them of over 0.2 eV (0.87 on average) were 58% off, and 86% had the right sign. So rev-vdW-DF2 missed our pass mark (0.2 eV and 25%, with differences under 50% off and 85% right in sign). RPBE met it. Trends between faces are barely tested. No measured case had a halogen, a precursor or a large ligand, or was on Mo or a silicide.", "In all 26 whole reactions that were checked against tabulated enthalpies (of metal halides, carbonyls and RuO₄), all four methods put the way from the gaseous precursor to the film too far uphill, by a mean 1.6 to 1.9 eV a molecule (47% to 57% of the mean size). Their spread doesn't show this error, and how it's shared among the steps is unknown.", "That check is of clean faces. Among spectators only two values were checked, water's binding among O on Ru and CO's barrier to burning among O on Rh (with 0.44 of a layer, against the measured 0.5), and the mean absolute error was 0.18 eV (20% of the mean size) in rev-vdW-DF2, 0.33 (37%) in r²SCAN+rVV10, 0.18 (21%) in optB88-vdW and 0.27 (30%) in RPBE. These are too few for a pass.", "A lower arrangement may exist. A fragment that is no step's reactant has seldom had such a start.", "Of 161 random states and tops on covered faces, a search twice as long from another seed found one lower by over 0.1 eV for 29 (18%), by 1.12 eV at most, and only a higher one for 25. It found one for 1 of the 2 that had none.", "In 14 random cases with no spin in the narrower cells, VASP's r²SCAN+rVV10 gave the saddles' heights over their two ends within 0.008 eV of this program's on average (1.0% of their mean size), and 0.04 eV at worst."], "outcome": "The top is a saddle that was converged on DFT's forces, with a negative curvature along its mode. DFT relaxations from its two sides gave the structures before and after it. Those could stop at 0.05 eV/Å, so either may be a shelf and no true minimum. The Rh–P distance is already 3.05 Å in the minimum before this saddle, as such a bond is stretched in the reactant too.", "top_above_the_reactants_eV": {"covered": {"rev-vdW-DF2": 0.08, "r²SCAN+rVV10": 0.11, "optB88-vdW": 0.09, "RPBE": 0.11, "range": "0.03 eV, of values near zero (0.03 eV without RPBE)"}}, "top_above_the_free_molecule_eV": {"covered": {"rev-vdW-DF2": -4.01, "r²SCAN+rVV10": -4.48, "optB88-vdW": -3.93, "RPBE": -2.08, "range": "2.40 eV, 66% of their mean size (0.55 eV without RPBE)", "signs": "agree"}}, "rates": {"about": "By transition-state theory, at kT/h over the highest in free energy of the top and the two sides, with no tunnelling, diffusion or count of equivalent paths. Where two fragments meet, a constant is per site, and is to be multiplied by both coverages. The adsorbate's atoms vibrate harmonically on a rigid slab, with imaginary modes and those under 50 cm⁻¹ raised to that, which understates the entropy of what is loosely bound. They leave out the layer's own vibrations and the entropy of its arrangements. The products apart have no energy here, so no rise to them is counted.", "°C": [200, 300, 400], "forward": {"rev-vdW-DF2_zero_point_change_to_the_top_eV": -0.02, "rev-vdW-DF2_prefactor_over_the_top_at_300_°C_per_s": "1.5e+12", "log10_rate_constant_per_s": {"rev-vdW-DF2": [11.5, 11.6, 11.7], "r²SCAN+rVV10": [11.1, 11.3, 11.5], "optB88-vdW": [11.3, 11.5, 11.6], "RPBE": [11.2, 11.4, 11.5], "range": [0.4, 0.3, 0.2], "range_without_RPBE": [0.4, 0.3, 0.2]}}, "from_the_gas": {"about": "Of an ideal gas that is trapped at every collision, and then either leaves or takes this step, on 15 sites a nm².", "collisions_per_site_and_s_at_10_Pa": [4600.0, 4100.0, 3800.0], "log10_chance_per_collision": {"rev-vdW-DF2": [0.0, 0.0, 0.0], "r²SCAN+rVV10": [0.0, 0.0, 0.0], "optB88-vdW": [0.0, 0.0, 0.0], "RPBE": [0.0, 0.0, 0.0], "range": [0.0, 0.0, 0.0], "range_without_RPBE": [0.0, 0.0, 0.0]}}}, "in_rev-vdW-DF2": {"apart": {"RhCl(PF3)2*": "Rh to 1 B and 4 Rh; Cl to 2 Rh; P to 1 Rh"}, "along_the_path": {"before": {"eV_against_the_top_on_the_structures_mesh": -0.07, "parting_Rh1–P8_Å": 3.05, "bonded": "Rh to 1 B and 4 Rh; Cl to 2 Rh; P to 1 Rh"}, "top": {"eV_against_the_top_on_the_structures_mesh": 0.0, "parting_Rh1–P8_Å": 3.32, "bonded": "Rh to 1 B and 4 Rh; Cl to 2 Rh; P to 3 Rh"}, "after": {"eV_against_the_top_on_the_structures_mesh": -0.04, "parting_Rh1–P8_Å": 3.62, "bonded": "Rh to 1 B and 4 Rh; Cl to 2 Rh; P to 3 Rh"}}, "at_the_top": {"bonds_to_the_slab_Å": {"Rh1–B(l)": [2.02], "Rh1–Rh(s)": [2.67, 2.78, 2.92, 2.97], "Cl2–Rh(s)": [2.47, 2.47], "P8–Rh(s)": [2.33, 2.51, 2.81]}, "own_bonds_Å": {"Rh1–Cl2": 2.5, "Rh1–P4": 2.17, "F3–P4": 1.58, "P4–F5": 1.58, "P4–F6": 1.58, "F7–P8": 1.6, "P8–F9": 1.61, "P8–F10": 1.61}, "bader_charge_e": -0.58, "bader_charges_e": {"Rh1": -0.07, "Cl2": -0.41, "F3": -0.79, "P4": 2.42, "F5": -0.8, "F6": -0.8, "F7": -0.8, "P8": 2.23, "F9": -0.79, "F10": -0.79}, "work_function_eV": {"the_layer_alone": 5.22, "with_it": 5.57}, "wavenumbers_cm-1": "31i 24 36 46 55 71 83 99 125 142 148 150 173 183 191 211 232 268 320 340 346 351 474 491 723 736 753 809 814 821", "structure_Å": "Rh1 0.00 0.00 0.88; Cl2 2.07 -1.29 1.42; F3 -0.46 -0.40 4.04; P4 -1.22 -0.18 2.67; F5 -2.23 -1.38 2.79; F6 -2.19 0.97 3.16; F7 1.98 1.73 2.35; P8 1.50 2.92 1.39; F9 2.59 3.99 1.89; F10 0.39 3.46 2.41; Rh(s) 1.03 -2.41 -0.52; Rh(s) 0.07 2.61 -0.42; Rh(s) 0.95 0.24 -1.60; Rh(s) -2.41 1.09 0.03; B(l) -1.06 -0.27 -0.81; Rh(s) 3.35 -0.69 -0.61; Rh(s) 2.08 4.62 -0.77; Rh(s) 2.80 2.06 -0.58"}}, "notes": ["On the clean face's lowest proposed path DFT found no saddle, as it only falls towards the products, so there is no top to compare."], "doubts": ["Some of these results are doubtful; see the notes after them."], "notes_on_the_results": {"doubts": ["RhCl(PF3)2* moves an atom of the slab or the layer by 0.97 Å, so it doesn't simply lie on the face as that was cut.", "On PET-MAD 46 of 112 starts of RhCl(PF3)2* broke up, so it may split as it lands. Its state is only the lowest that stayed whole.", "RhCl(PF3)2* on the clean face is 0.16 eV higher in rev-vdW-DF2 in the lowest pose found with no bond past the usual limit.", "In rev-vdW-DF2 3 of 5 starts of RhCl(PF3)2* on the clean face didn't stay as they were. The lowest of those became Rh(PF3)* + PF3* + Cl*, 0.68 eV below the given state, which may be short-lived.", "On PET-MAD 63 of 112 starts of RhCl(PF3)2* on the clean face broke up, so it may split as it lands. Its state is only the lowest that stayed whole.", "The top moves an atom of the slab or the layer by 0.98 Å, so it doesn't simply lie on the face as that was cut."]}, "run_times": ["a search for a fragment's layers with the learned potential PET-MAD (162 atoms): 10,032 s on 16 vCPUs (AMD EPYC).", "anneals by molecular dynamics, and relaxations with a learned potential, and not DFT (140 atoms): 76 s on one shared H100.", "relaxations with a learned potential, and not DFT (140 atoms): 1 s on one shared H100.", "rev-vdW-DF2 relaxation of a slab in our DFT code, 5 runs (140 atoms): 194 to 433 s each on 16 vCPUs (AMD EPYC).", "rev-vdW-DF2 single point on a slab in our DFT code, with a search for lower electronic states, 4 runs (140 to 150 atoms): 91 to 1,140 s each on 16 vCPUs (AMD EPYC, Intel Xeon).", "a search for a fragment's poses with the learned potential PET-MAD (150 atoms): 2,792 s on 16 vCPUs (AMD EPYC).", "a search for a step's saddles with the learned potential PET-MAD, 2 runs (150 atoms): 2,680 to 2,812 s each on 16 vCPUs (Intel Xeon).", "rev-vdW-DF2 search for a saddle and its ends in our DFT code, with the learned potential PET-MAD choosing the steps, 5 runs (150 atoms): 875 to 7,988 s each on 16 vCPUs (AMD EPYC, Intel Xeon).", "r²SCAN+rVV10 single point on a slab in our DFT code, with a search for lower electronic states, 2 runs (140 to 150 atoms): 459 to 618 s each on 16 vCPUs (Intel Xeon).", "optB88-vdW single point on a slab in our DFT code, with a search for lower electronic states, 2 runs (140 to 150 atoms): 220 to 731 s each on 16 vCPUs (Intel Xeon).", "RPBE single point on a slab in our DFT code, with a search for lower electronic states, 2 runs (140 to 150 atoms): 81 to 104 s each on 16 vCPUs (AMD EPYC, Intel Xeon).", "rev-vdW-DF2 force constants of an adsorbate by finite differences in our DFT code, 2 runs (150 atoms): 2,120 to 2,354 s each on 16 vCPUs (Intel Xeon)."]}